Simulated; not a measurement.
{"formula": "RaAgO2", "space_group": "P4/mmm", "property": "relaxed structure and formation energy", "method": {"name": "r²SCAN", "program": "dft", "known_error": "On oxides and halides in our tests, it missed measured formation enthalpies by 0.07 eV per atom and volumes by 1% on average."}, "notes": ["A learned potential took the relaxation's first steps, and DFT finished it. No distortion of lower symmetry was looked for, except any that an order of spins or orbitals brings, so the crystal may be unstable against one.", "The values with spin–orbit coupling rest on a further run, with no atom moved. All the others leave it out.", "The hull is built from a list of measured and predicted phases of these elements, in the same method. Most of those were relaxed by a learned potential and then loosely by DFT, which in a few left the potential's cell as it was.", "In our tests the cohesive energies of 22 transition metals missed by 0.4 eV per atom on average, and a compound carries its elements' errors in proportion.", "The states at the Fermi level are averaged over about 0.1 eV.", "The formation energy is relative to fcc Ag, bcc Ra and O₂ molecules.", "Rough estimates, from structures that learned potentials relaxed, put some other structures of this formula higher, and DFT didn't calculate them.", "Nearly all the compounds of Ra from which the hull is built are copies of like elements' compounds, so a missing competing phase is likelier than usual.", "Radium has no stable isotope, so this crystal is radioactive."], "caution": "Some of these results are doubtful; see the notes after them.", "values": {"formation_energy_eV_per_atom": -1.507, "energy_above_hull_meV_per_atom": 0, "cohesive_energy_eV_per_atom": 4.01, "band_gap_eV": 0.0, "states_at_fermi_level_per_eV_per_atom": 0.15, "unenhanced_sommerfeld_coefficient_mJ_per_K2_per_mol_of_atoms": 0.36, "density_g_per_cm3": 8.51, "volume_Å3_per_atom": 17.85, "magnetic_order": "none", "formation_energy_with_spin_orbit_eV_per_atom": -1.51, "band_gap_with_spin_orbit_eV": 0.0, "states_at_fermi_level_with_spin_orbit_per_eV_per_atom": 0.16, "dimensions_of_bonding": 3, "is_polar": false, "nearest_neighbours_Å": {"Ag–O": 2.15, "Ra–O": 2.89}, "neighbours": {"Ag": "4 O at 2.15 Å [AgO₄ square]", "Ra": "8 O at 2.89 Å [distorted RaO₈ cube]", "O": "2 Ag at 2.15 Å (180° apart) and 4 Ra at 2.89 Å"}, "shortest_distances_of_other_pairs_Å": {"Ag–Ra": 3.6, "Ag–Ag": 3.85, "Ra–Ra": 3.85}, "lowest_mixture_of_other_formulas": [{"formula": "Ra2AgO3", "space_group": "Immm", "share_of_atoms": 0.5, "formation_energy_eV_per_atom": -1.901, "structure_is_by_analogy": true}, {"formula": "RaAg2O4", "space_group": "I4_1/a", "share_of_atoms": 0.292, "formation_energy_eV_per_atom": -1.016, "structure_is_by_analogy": true}, {"formula": "RaAg2O2", "space_group": "I4_1/amd", "share_of_atoms": 0.208, "formation_energy_eV_per_atom": -1.212, "structure_is_by_analogy": true}], "energy_above_that_mixture_meV_per_atom": -8}, "structure": {"cell": {"a": 4.308, "c": 3.847}, "sites": [["Ag", "1a", 0, 0, 0], ["Ra", "1d", 0.5, 0.5, 0.5], ["O", "2f", 0, 0.5, 0]], "relaxed_in": "r²SCAN", "before_relaxation": {"source": "a guess, made by putting other elements into another crystal's structure, with its cell estimated from like compounds, by learned potentials and a fit to DFT's volumes", "space_group": "P4/mmm", "cell": {"a": 4.37, "c": 3.747}, "sites": [["Ag", "1a", 0, 0, 0], ["Ra", "1d", 0.5, 0.5, 0.5], ["O", "2f", 0, 0.5, 0]]}}, "notes_on_the_results": {"notes": ["Through its 4 O, Ag shares edges with 8 Ra, and corners with 4 Ag (Ag–O–Ag 180°). Through its 8 O, Ra shares faces with 2 Ra, edges with 8 Ag and 4 Ra, and corners with 8 Ra.", "The relaxed crystal is itself among the listed phases, one built by analogy with a form of BaAgO₂.", "No lower state came from starting with parallel or opposed spins.", "By the formula's charges, there are holes on its Ag or its anions, which r²SCAN may spread too far. So the real crystal may have moments or a gap, as most other salts with such holes do in our calculations."]}, "run_times": {"relaxation_and_ground_state": ["The learned potential PET-MAD, first guess at the structure, which DFT may not use (4 atoms): 15 s on 4 vCPUs (AMD EPYC).", "r²SCAN single point, 9 runs: from 5 s (4 atoms, 256 k-points, light settings) to 36 s (8 atoms, 128 k-points, spin-polarised, light settings) on 4 vCPUs (Intel Xeon), summing to 2.6 min.", "r²SCAN relaxation (4 atoms, 504 k-points, 6 steps): 36 s on 4 vCPUs (Intel Xeon).", "r²SCAN relaxation (4 atoms, 2,904 k-points, 4 steps): 25 s on 16 vCPUs (Intel Xeon).", "r²SCAN single point with band energies (4 atoms, 600 k-points, bands at 283 k-points): 20 s on 4 vCPUs (Intel Xeon).", "r²SCAN single point with density of states (4 atoms, 2,000 k-points): 30 s on 4 vCPUs (Intel Xeon).", "r²SCAN+SOC single point with density of states (4 atoms, 2,000 k-points): 40 s on 16 vCPUs (Intel Xeon).", "Together these used 34 vCPU-minutes."]}}